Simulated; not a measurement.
{"formula": "RbSmO2", "space_group": "R-3m", "property": "refractive index and optical absorption", "method": {"name": "r²SCAN by independent particles, moved to HSE06's gap, without excitons, local fields, phonons or spin–orbit coupling", "program": "our DFT code"}, "notes": ["The 4f electrons of Sm are held in the core, so every transition from or to them is missing, and the real crystal can absorb light below these onsets.", "Coordinates of k are in the reciprocal axes of the conventional cell.", "The remaining notes are on the crystal's structure and ground state.", "Sm is calculated as trivalent, with its 4f electrons held in the core, so their moment and levels are left out. Its PAW file is pslibrary's, regenerated with an added f projector that was set by agreement with VASP.", "The gap in r²SCAN is usually too narrow, but the 4f levels that are left out, above all Pr's and Tb's, can really lie inside a wide gap, and make the real one narrower still."], "values": {"refractive_index_at_long_wavelengths": 1.85, "electronic_permittivity": 3.42, "refractive_index_at_589_nm": 1.88, "refractive_index_at_589_nm_by_polarisation": {"across c": 1.91, "along c": 1.83}, "birefringence_at_long_wavelengths": 0.075, "birefringence_at_589_nm": 0.081, "abbe_number": 38, "onset_of_direct_absorption_at_1_per_μm_eV": 5.04, "onset_above_band_gap_eV": 0.12, "onset_of_direct_absorption_at_10_per_μm_eV": 5.4, "direct_absorption_at_589_nm_per_μm": 0, "efficiency_of_an_ideal_solar_cell_0.5_μm_thick_by_direct_absorption_percent": 0.0}, "structure": {"cell": {"a": 3.582, "c": 19.619}, "sites": [["Rb", "3a", 0, 0, 0], ["Sm", "3b", 0, 0, 0.5], ["O", "6c", 0, 0, 0.2267]], "relaxed_in": "r²SCAN", "starting_structure": "a measured one from the Crystallography Open Database"}, "ground_state": {"method": "r²SCAN", "program": "our DFT code", "energy_above_hull_meV_per_atom": 0, "magnetic_order_without_4f_moments": "none"}, "notes_on_the_results": {"notes": ["Every transition is moved up by 1.00 eV, which makes the least direct gap 5.04 eV, as in HSE06. The band gap in HSE06 is 4.93 eV, and without phonons nothing is absorbed between the two.", "The transition across r²SCAN's least direct gap, at the zone-boundary point k = (0, 0.5, 1), is allowed: its Kane energy 2|p|²/m is 1.61 eV, as a mean over polarisations (1.7 across c and 1.5 along c). That is summed over the 2 transitions within about 0.03 eV of the lowest.", "Up to 12 eV, the mean ε₂, smoothed, has peaks of 3.3 at 7.6 eV and 4.7 at 9.8 eV.", "The onsets share the error of HSE06's gap. In our tests on crystals other than halides to which it gave 4 to 6 eV, HSE06 missed 14 measured band gaps by 0.4 eV on average, nearly always too narrow, and 28 edges of absorption by as much, either way."], "on_the_method": {"known_error": "We have no test with 4f electrons held in the core, and in our tests on 54 other crystals with direct gaps over 1.2 eV, it missed the refractive index measured below the gap by 3% on average."}}, "run_times": {"this_property": ["Our DFT code, HSE06 single point with band energies (4 atoms, 81 k-points, bands at 5 k-points): 22 s on 16 vCPUs (AMD EPYC).", "Our DFT code, r²SCAN single point with independent-particle optics, 2 runs (4 atoms, 256 k-points): 4 s (1 k-point for the optics, 14 empty bands) and 29 s (21 empty bands) on 4 vCPUs (AMD EPYC).", "Together these used 8.1 vCPU-minutes."]}}